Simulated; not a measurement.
{"formula": "NiPd5Cu4", "space_group": "P4/mmm", "property": "Bader charges", "method": {"name": "r²SCAN, with Bader's analysis of the density", "program": "our DFT code", "known_error": "In our tests on over 100 crystals, our DFT code's and VASP's mean charges of an element differed by 0.01 e in the median, and by about 0.3 e at most, in perchlorates, where our DFT code's match a calculation with all the electrons."}, "notes": ["A Bader charge is not an oxidation state: in a salt it's usually smaller, and in an alloy it also counts how the atoms share the space.", "Our own script averages the atoms' charges, and gives any maximum of the density on a bond between two like atoms of a non-metal or metalloid to those atoms.", "Electrons between the atoms, as in an electride, count as an atom's unless the density has a maximum there.", "The remaining notes are on the crystal's structure and ground state.", "r²SCAN can give a metal moments that are too large, or that the real one lacks, and can choose the wrong order."], "caution": "The crystal's structure or ground state is in some doubt; see the notes after the results.", "values": {"mean_charges_e": {"Ni": 0.35, "Pd": -0.27, "Cu": 0.25}, "mean_basin_volumes_Å3": {"Ni": 10.6, "Pd": 15.5, "Cu": 10.9}}, "structure": {"cell": {"a": 2.961, "c": 15.032}, "sites": [["Ni", "1a", 0, 0, 0], ["Pd", "1d", 0.5, 0.5, 0.5], ["Pd", "2h", 0.5, 0.5, 0.0981], ["Pd", "2h", 0.5, 0.5, 0.2993], ["Cu", "2g", 0, 0, 0.1997], ["Cu", "2g", 0, 0, 0.3999]], "relaxed_in": "r²SCAN", "starting_structure": "a calculated one from the Alexandria database"}, "ground_state": {"method": "r²SCAN", "program": "our DFT code", "energy_above_hull_meV_per_atom": 10, "magnetic_order": "antiferromagnetic", "kind_of_order_is_decided_in_this_method": false}, "notes_on_the_results": {"notes": ["The remaining notes are on the crystal's structure and ground state.", "The magnetic order is undecided, since the lowest states are too close to rank with confidence."]}, "run_times": {"this_property": ["Our DFT code, r²SCAN single point with Bader charges (20 atoms, 338 k-points, spin-polarised): 1.7 min on 16 vCPUs (AMD EPYC)."]}}